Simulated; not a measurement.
{"conductor": "Mo (bcc)", "grain_boundary": "asymmetric 33.6° boundary (-2 -13 5)/(-3 -3 2) (Σ33)", "guest": "C", "series": ["One C atom in each repeat of the asymmetric 33.6° boundary (-2 -13 5)/(-3 -3 2) (Σ33) of Mo (bcc)"], "method_of_the_energies": "Plane-wave PAW DFT in our DFT code, at 0 K, without vibrations or spin–orbit coupling. The periodic cell has 282 atoms, and two boundaries about 16 Å apart, which an inversion makes alike. r²SCAN relaxed its atoms (to 0.015 eV/Å, on a coarser mesh, and without the program's test for saddles) and its third vector. The energies are single points on a mesh of 16 k-points in the whole zone, in a single layer along the normal, with a Gaussian smearing of 0.15 eV extrapolated to none, and with the search for lower electronic states on. Those in PBEsol and RPBE are on r²SCAN's structures, scaled evenly to each method's own bulk volume. The plane waves fade out smoothly around 540 eV in r²SCAN, 510 eV in PBEsol and 510 eV in RPBE. The segregation energy is the cost of moving the guest to the boundary from the perfect crystal, so a negative one favours the boundary. In the perfect crystal the guest has the lowest of 2 forms that r²SCAN relaxed, in holes that a learned potential proposed or in an atom's place. That cell is fixed, and has 144 sites and 64 k-points. Any of the host's atoms that are gained or lost count at the bulk's energy. The clean boundary has the same cutoffs and k-points.", "method_of_the_resistance": "Landauer transmission at zero bias between two semi-infinite perfect crystals, from plane-wave PAW DFT in our DFT code, in r²SCAN, PBEsol and LAK (the meta-GGA of Lebeda, Aschebrock and Kümmel), all on one structure. The junction's potential comes from a slab of 407 atoms, with about 15 Å or more of each crystal, k-points that span 38 Å or more, a Gaussian smearing of 0.1 eV and no search for lower electronic states. Each crystal's potential comes from a bulk run of its own. The plane waves fade out smoothly around 540 eV in r²SCAN, 510 eV in PBEsol and 570 eV in LAK. The conductance per area, G, is averaged over the electrons' energies at 300 K, with the atoms at rest, and is summed over 42 inequivalent k-points in r²SCAN, on a fixed mesh of 10×8. With G₁ and G₂ the perfect crystals' ballistic conductances, the specific resistance is 1/G − (1/G₁ + 1/G₂)/2, a formula that takes the arriving electrons' directions to be randomised. 1 fΩ m² is 10⁻¹⁵ Ω m². The junction is one boundary of the periodic cell, cut midway to the next on each side, and not relaxed again. The program's second, refined self-consistent run was left out.", "structure_found_by": "The clean boundary is the lowest that r²SCAN relaxed after a search on learned potentials. The learned potential PET-MAD relaxed one C atom in each of 231 of the boundary's holes, which gave 76 unlike sites that lie within 4 Å of its plane and beside a disturbed atom. This series takes that potential's three lowest, and others spread evenly over its ranks. This one was number 2 from the lowest, and r²SCAN relaxed it, with no annealing. The guests repeat with the cell.", "tests": "For three lone O and C atoms at such boundaries in Ru and Cu, finer meshes at the boundary changed the segregation energy by at most 0.025 eV (2.5%). A finer sum over k-points, with 15 Å of each crystal in place of 11, changed the added resistance by at most 3% of itself. Thicker grains weren't tested with a guest. Without one, grains about 1.7 times as thick changed the resistance by 7% in MoSi2, by 4% in Cu and by under 2% in seven other conductors. On 15 ordered grain boundaries in 11 conductors, 25 Å of each crystal in the slab changed the resistance by at most 0.5%. As a second code, SIESTA with TBtrans repeated 21 of our smaller general boundaries and faults in PBEsol, on the same structures and by the same formula. Of those, 9 had guests, and all were drawn at random. Our DFT code's whole resistance differed from SIESTA's by a median 0.9%, and by at most 19%.", "lab_check": "We found no usable measurement of what a known amount of an impurity adds to a boundary's resistance. On elemental metals' clean boundaries this method missed its lab check, as in earlier studies, since real polycrystals resisted up to several times as much. These energies haven't been compared with measurements.", "geometry": {"chosen": "At random, from the boundaries with unlike planes on the two sides that fit a small periodic cell, are turned by over 15° and lie over 10° from a symmetric one, leaving out those near Σ3 to Σ11. It stands for a general boundary, but isn't a draw from a real film's.", "lower grain": {"plane": "(-2 -13 5)", "along_x": "[-1 -1 -3]"}, "upper grain": {"plane": "(-3 -3 2)", "along_x": "[-1 -1 -3]"}, "disorientation_deg": 33.6, "that_smallest_equivalent_rotation's_axis_from_the_boundary's_normal_deg": 90, "sigma": 33, "largest_strain_of_either_grain_in_the_plane_percent": 0.0, "r²SCAN_lattice_constants_A": [3.151, 3.151, 3.151]}, "guests_per_nm2": 0.72, "segregation_energy_eV": {"r²SCAN": -2.16, "PBEsol": -2.1, "RPBE": -1.96}, "resistance": {"r²SCAN": {"specific_resistance_fOhm_m2": 0.868, "conductance_per_fOhm_m2": 0.5911, "perfect_crystal's_ballistic_conductance_per_fOhm_m2": {"lower grain": 1.22, "upper grain": 1.21}, "percent_of_channels_reflected": {"lower grain": 51.7, "upper grain": 51.0}, "percent_that_must_reflect_for_want_of_a_channel_at_the_same_wavevector_of_this_cell": {"lower grain": 6.0, "upper grain": 4.0}, "change_in_the_resistance_on_every_other_k_point_percent": 1.2}, "PBEsol": {"specific_resistance_fOhm_m2": 0.841, "conductance_per_fOhm_m2": 0.6104, "perfect_crystal's_ballistic_conductance_per_fOhm_m2": {"lower grain": 1.27, "upper grain": 1.24}, "percent_of_channels_reflected": {"lower grain": 51.8, "upper grain": 50.9}, "percent_that_must_reflect_for_want_of_a_channel_at_the_same_wavevector_of_this_cell": {"lower grain": 5.0, "upper grain": 4.0}, "change_in_the_resistance_on_every_other_k_point_percent": 1.3}, "LAK": {"specific_resistance_fOhm_m2": 0.914, "conductance_per_fOhm_m2": 0.566, "perfect_crystal's_ballistic_conductance_per_fOhm_m2": {"lower grain": 1.18, "upper grain": 1.17}, "percent_of_channels_reflected": {"lower grain": 52.0, "upper grain": 51.5}, "percent_that_must_reflect_for_want_of_a_channel_at_the_same_wavevector_of_this_cell": {"lower grain": 6.0, "upper grain": 5.0}, "change_in_the_resistance_on_every_other_k_point_percent": 0.9}}, "its_range_across_methods_as_percent_of_their_mean": 8.3, "resistivity_that_one_such_boundary_across_a_line_every_10_nm_would_add_uOhm_cm": {"r²SCAN": 8.68, "PBEsol": 8.41, "LAK": 9.14}, "the_clean_boundary": {"r²SCAN_energy_J_m2": 2.08, "specific_resistance_fOhm_m2": {"r²SCAN": 0.838, "PBEsol": 0.813, "LAK": 0.886}}, "added_resistance": {"fOhm_m2": {"r²SCAN": 0.03, "PBEsol": 0.028, "LAK": 0.028}, "as_percent_of_the_clean": {"r²SCAN": 3.6, "PBEsol": 3.5, "LAK": 3.1}, "agreement": "Every method has the resistance rise.", "fOhm_m2_on_every_other_k_point": {"r²SCAN": 0.029, "PBEsol": 0.03, "LAK": 0.026}}, "the_boundary": {"about": "In r²SCAN, against the perfect crystal with as many atoms. An atom is disturbed if its dozen or so nearest neighbours lie, as a root mean square, over 0.27 Å from their places on either side. Those counts, the distances and the holes are of the host's atoms alone. A guest's neighbours reach to 1.25 times its shortest bond to another element, allowing for the atoms' sizes.", "guests": [{"height_over_the_boundary's_plane_A": -0.7, "neighbours_A": [["Mo", 2.06], ["Mo", 2.11], ["Mo", 2.15], ["Mo", 2.17], ["Mo", 2.25], ["Mo", 2.26], ["Mo", 2.42]], "Voronoi_volume_A3": 9.7, "Bader_charge_e": -1.53}], "the_guest_in_the_bulk": {"sort": "an added atom", "neighbours_A": [["Mo", 1.95], ["Mo", 1.95], ["Mo", 2.18], ["Mo", 2.18], ["Mo", 2.18], ["Mo", 2.18]], "Voronoi_volume_A3": 9.2, "Bader_charge_e": -1.56}, "farthest_that_a_host_atom_moved_A": 0.15, "with_the_guests": {"repeat's_area_A2": 139.7, "excess_volume_A3_per_A2": 0.28, "disturbed_atoms_per_nm2": 31.5, "thickness_of_their_layer_A": 5.4, "change_in_pairs_within_3.8_A_per_nm2": {"Mo–Mo": -9.3}, "shortest_distances_A": {"Mo–Mo": {"here": 2.51, "in_the_bulk": 2.73}}, "roomiest_hole's_distance_to_its_atoms_A": {"here": 2.13, "in_the_bulk": 1.76}}, "clean": {"repeat's_area_A2": 139.7, "excess_volume_A3_per_A2": 0.24, "disturbed_atoms_per_nm2": 31.5, "thickness_of_their_layer_A": 5.3, "change_in_pairs_within_3.8_A_per_nm2": {"Mo–Mo": -8.6}, "shortest_distances_A": {"Mo–Mo": {"here": 2.5, "in_the_bulk": 2.73}}, "roomiest_hole's_distance_to_its_atoms_A": {"here": 2.09, "in_the_bulk": 1.76}}}, "structure": {"repeat_in_the_plane_A": [[10.4499, 0.0, 0.0], [0.0, 13.3676, 0.0]], "lower_crystal": {"fills_the_heights_below_A": 0.0, "vectors_A": [[-5.225, 0.0, 0.0], [0.0, -13.3676, 0.0], [0.475, 5.1985, 0.2239]], "atoms_A": [["Mo", 7.6, 4.085, -0.112]]}, "atoms_between_A": [["Mo", 2.847, 9.28, 0.095], ["Mo", 8.073, 9.284, 0.098], ["Mo", 3.331, 1.114, 0.346], ["Mo", 8.554, 1.116, 0.347], ["Mo", 9.025, 6.314, 0.566], ["Mo", 3.8, 6.313, 0.567], ["Mo", 9.494, 11.51, 0.771], ["Mo", 4.271, 11.51, 0.773], ["Mo", 4.755, 3.345, 1.021], ["Mo", 9.978, 3.346, 1.024], ["Mo", 0.0, 8.537, 1.218], ["Mo", 5.225, 8.539, 1.22], ["Mo", 0.476, 0.374, 1.454], ["Mo", 5.703, 0.376, 1.457], ["Mo", 0.955, 5.57, 1.691], ["Mo", 6.181, 5.57, 1.691], ["Mo", 1.421, 10.768, 1.897], ["Mo", 6.646, 10.772, 1.905], ["Mo", 1.904, 2.608, 2.138], ["Mo", 7.128, 2.609, 2.144], ["Mo", 7.601, 7.795, 2.344], ["Mo", 2.377, 7.793, 2.344], ["Mo", 2.854, 12.999, 2.571], ["Mo", 8.075, 13.005, 2.573], ["Mo", 3.337, 4.826, 2.81], ["Mo", 8.562, 4.83, 2.814], ["Mo", 3.793, 10.022, 3.003], ["Mo", 9.016, 10.029, 3.005], ["Mo", 4.282, 1.867, 3.271], ["Mo", 9.5, 1.871, 3.274], ["Mo", 9.974, 7.053, 3.473], ["Mo", 4.749, 7.049, 3.474], ["Mo", 10.433, 12.249, 3.657], ["Mo", 5.222, 12.252, 3.681], ["Mo", 0.495, 4.089, 3.953], ["Mo", 5.72, 4.088, 3.954], ["Mo", 0.942, 9.275, 4.119], ["Mo", 6.17, 9.276, 4.124], ["Mo", 1.424, 1.127, 4.345], ["Mo", 6.644, 1.122, 4.366], ["Mo", 7.123, 6.297, 4.59], ["Mo", 1.895, 6.292, 4.591], ["Mo", 2.372, 11.5, 4.806], ["Mo", 7.588, 11.515, 4.827], ["Mo", 2.871, 3.366, 5.068], ["Mo", 8.092, 3.374, 5.072], ["Mo", 8.546, 8.541, 5.24], ["Mo", 3.325, 8.535, 5.243], ["Mo", 3.81, 0.367, 5.478], ["Mo", 9.006, 0.391, 5.487], ["Mo", 4.281, 5.538, 5.708], ["Mo", 9.51, 5.543, 5.717], ["Mo", 9.916, 10.748, 5.894], ["Mo", 4.703, 10.734, 5.895], ["Mo", 5.23, 2.635, 6.214], ["Mo", 0.007, 2.64, 6.216], ["Mo", 0.47, 7.823, 6.364], ["Mo", 5.694, 7.818, 6.366], ["Mo", 0.897, 12.989, 6.432], ["Mo", 6.149, 12.993, 6.56], ["Mo", 6.701, 4.811, 6.918], ["Mo", 1.482, 4.785, 6.924], ["Mo", 1.874, 9.971, 7.011], ["Mo", 7.105, 9.971, 7.024], ["Mo", 2.417, 1.876, 7.219], ["Mo", 7.609, 1.975, 7.246], ["Mo", 2.85, 7.085, 7.381], ["Mo", 8.077, 7.098, 7.387], ["Mo", 3.227, 12.36, 7.765], ["Mo", 8.442, 12.411, 7.776], ["Mo", 3.838, 4.043, 8.192], ["Mo", 9.071, 4.072, 8.198], ["Mo", 9.433, 9.164, 8.254], ["Mo", 4.199, 9.132, 8.261], ["Mo", 5.115, 1.073, 8.399], ["C", 1.592, 0.155, 8.421], ["Mo", 10.229, 1.132, 8.424], ["Mo", 5.282, 6.309, 8.448], ["Mo", 0.057, 6.325, 8.448], ["Mo", 0.299, 11.486, 8.575], ["Mo", 5.513, 11.396, 8.615], ["Mo", 2.584, 6.056, 9.665], ["Mo", 7.808, 6.069, 9.665], ["Mo", 2.631, 1.671, 9.736], ["Mo", 7.965, 10.696, 9.742], ["Mo", 7.826, 1.69, 9.744], ["Mo", 2.733, 10.646, 9.758], ["Mo", 1.324, 8.442, 9.998], ["Mo", 6.553, 8.445, 10.006], ["Mo", 6.397, 3.848, 10.023], ["Mo", 1.186, 3.857, 10.047], ["Mo", 6.588, 12.89, 10.395], ["Mo", 1.355, 12.885, 10.461], ["Mo", 10.228, 6.112, 10.957], ["Mo", 5.006, 6.117, 10.96], ["Mo", 5.037, 1.726, 10.969], ["Mo", 10.251, 1.744, 11.001], ["Mo", 10.322, 10.561, 11.002], ["Mo", 5.097, 10.552, 11.024], ["Mo", 8.864, 8.342, 11.498], ["Mo", 3.636, 8.339, 11.507], ["Mo", 3.586, 3.891, 11.538], ["Mo", 8.807, 3.897, 11.545], ["Mo", 8.933, 12.846, 11.582], ["Mo", 3.709, 12.834, 11.605], ["Mo", 2.16, 6.143, 12.238], ["Mo", 7.385, 6.144, 12.239], ["Mo", 7.415, 1.713, 12.313], ["Mo", 7.456, 10.586, 12.318], ["Mo", 2.194, 1.712, 12.322], ["Mo", 2.224, 10.581, 12.329], ["Mo", 0.781, 8.351, 12.881], ["Mo", 6.01, 8.349, 12.885], ["Mo", 5.988, 3.923, 12.904], ["Mo", 0.77, 3.926, 12.909], ["Mo", 6.025, 12.83, 12.977], ["Mo", 0.784, 12.827, 13.014], ["Mo", 4.555, 6.132, 13.581], ["Mo", 9.778, 6.134, 13.584], ["Mo", 4.566, 1.702, 13.619], ["Mo", 9.807, 10.582, 13.627], ["Mo", 4.586, 10.578, 13.633], ["Mo", 9.787, 1.706, 13.633], ["Mo", 8.38, 8.356, 14.245], ["Mo", 3.156, 8.352, 14.247], ["Mo", 8.368, 3.925, 14.258], ["Mo", 3.145, 3.925, 14.259], ["Mo", 8.386, 12.829, 14.291], ["Mo", 3.173, 12.829, 14.293], ["Mo", 1.712, 6.142, 14.922], ["Mo", 6.937, 6.141, 14.927], ["Mo", 6.956, 10.584, 14.955], ["Mo", 1.732, 10.584, 14.962], ["Mo", 6.945, 1.688, 14.968], ["Mo", 1.724, 1.691, 14.971], ["Mo", 0.299, 8.364, 15.605], ["Mo", 5.526, 8.361, 15.606], ["Mo", 5.528, 3.909, 15.607], ["Mo", 0.302, 3.912, 15.611], ["Mo", 5.539, 12.821, 15.641], ["Mo", 0.315, 12.823, 15.643]], "upper_crystal": {"fills_the_heights_above_A": 15.957, "vectors_A": [[0.0, -4.4559, 0.0], [5.225, 0.0, 0.0], [-1.425, 2.2279, 0.6717]], "atoms_A": [["Mo", 10.749, 12.823, 15.622]]}}, "run_times": ["relaxations of the guest in the boundary's holes, on the learned potential PET-MAD (282 atoms): 467 s on 32 vCPUs (Intel Xeon).", "r²SCAN relaxation of the boundary with its guest, in our DFT code (282 atoms): 22 s on one H200.", "r²SCAN single points of the grains' perfect crystals, in our DFT code, 2 runs (1 atoms): 9 to 13 s each on one H200.", "r²SCAN relaxation of the clean boundary, in our DFT code (280 atoms): 13 s on one H200.", "relaxations of the guest in the perfect crystal's holes, on the learned potential PET-MAD (145 atoms): 44 s on 32 vCPUs (AMD EPYC).", "r²SCAN relaxation of the guest in the perfect crystal, in our DFT code, 2 runs (144 to 145 atoms): 14 to 24 s each on one H200.", "r²SCAN single point of the perfect supercell, in our DFT code, 2 runs (144 atoms): 8 to 79 s each on one H200.", "r²SCAN single point of the guest in the perfect crystal, in our DFT code (145 atoms): 89 s on one H200.", "PBEsol relaxation of the bulk, in our DFT code (1 atoms): 7 s on 16 vCPUs (AMD EPYC).", "PBEsol single point of the guest in the perfect crystal, in our DFT code (145 atoms): 55 s on one H200.", "PBEsol single point of the perfect supercell, in our DFT code (144 atoms): 38 s on one H200.", "RPBE relaxation of the bulk, in our DFT code (1 atoms): 9 s on 16 vCPUs (AMD EPYC).", "RPBE single point of the guest in the perfect crystal, in our DFT code (145 atoms): 60 s on one H100.", "RPBE single point of the perfect supercell, in our DFT code (144 atoms): 38 s on one H200.", "r²SCAN single point of the bicrystal with its guests, in our DFT code (282 atoms): 163 s on one H200.", "PBEsol single point of the bicrystal with its guests, in our DFT code (282 atoms): 92 s on one H200.", "PBEsol single points of the grains' perfect crystals, in our DFT code (1 atoms): 11 s on one H200.", "RPBE single point of the bicrystal with its guests, in our DFT code (282 atoms): 99 s on one H200.", "RPBE single points of the grains' perfect crystals, in our DFT code (1 atoms): 14 s on one H200.", "r²SCAN single point of the bicrystal, in our DFT code (280 atoms): 155 s on one H200.", "PBEsol single point of the bicrystal, in our DFT code (280 atoms): 84 s on one H200.", "RPBE single point of the bicrystal, in our DFT code (280 atoms): 87 s on one H200.", "r²SCAN transmission in our DFT code, 2 runs (406 to 407 atoms): 482 to 507 s each on one H200.", "PBEsol transmission in our DFT code, 2 runs (406 to 407 atoms): 444 to 462 s each on one H200.", "LAK transmission in our DFT code, 2 runs (406 to 407 atoms): 509 to 528 s each on one H200.", "r²SCAN relaxation of the boundary with its guests taken out again, in our DFT code (280 atoms): 22 s on one H200."]}